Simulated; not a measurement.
{"step": "SiH2F2* → SiHF2* + H*", "face": "HfSi(210)", "about": "Part of a network of reactions for the thermal atomic layer deposition of HfSi on itself. The slab was cut from the crystal at rev-vdW-DF2's lattice (a = 6.878, b = 3.778, c = 5.234 Å), and is 6.0 Å thick, with its lowest 42% of atoms held and Si outermost. In rev-vdW-DF2 it had the lowest surface energy of 39 endings of 9 low-index faces that aren't polar, each in its smallest cell, at chemical potentials midway between those of the film's equilibria with its two neighbouring solids. In rev-vdW-DF2's tests of this slab with Cl, CO and an adatom, a finer k-mesh than the energies' moved an energy of adsorption by up to 0.004 eV (0.2%), a wider cell (where the site was the same) by 0.009 eV (0.5%), and more held layers by 0.07 eV (4.1%), where the percentages are of those energies' mean size.", "method": "Plane-wave PAW DFT in our DFT code. rev-vdW-DF2 made the structures and vibrations, from starts that learned potentials proposed, and r²SCAN+rVV10, optB88-vdW and RPBE are single points on those structures. optB88-vdW is close kin to rev-vdW-DF2, so their agreement shows little, and RPBE has no dispersion, so it binds large fragments too weakly. A star marks what is adsorbed. Each fragment is alone in its cell on a clean face, where a film that grows is crowded and rough. Energies are electronic, with no zero-point energy unless they say so. The slab is Hf24Si24, with its lowest 20 atoms held, in a cell of 1.07 nm² by 22.5 Å, with a dipole correction. Its k-mesh is 2×2 shifted for structures and 3×3 for energies, which are extrapolated from a Gaussian smearing of 0.2 eV. Each energy had a search for lower electronic states. rev-vdW-DF2's also tested for a magnet, and the other methods have spin only where it found one. Wavenumbers are with the slab held still, so by the reduced mass the stretch of a bond to one of its atoms is too low, by up to about half where that atom is much the lighter. Reactants and products are each at their lowest found, and apart, from runs that aren't among those timed here. For a metal complex that any cycle doses, a whole silane, H2, O2, O3 and N2O, that is only among the forms in which it lands from the gas. Free molecules and solids were relaxed in rev-vdW-DF2 too, in cells and meshes of their own, and each method has one cutoff for them and the slab. Atoms count as bonded within 1.22 times the sum of their covalent radii plus 0.1 Å, and hollows of different stacking aren't told apart.", "search": "The learned potential PET-MAD began 18 scans and 40 guesses with the bonds half made, and refined the lowest, which it also tried at 24 other places. Another learned potential climbed from 32 copies of the lowest tops. DFT tried 4 of the lowest paths, and a lower one may exist. Moves between sites and conformers are taken to be faster than the step. One calculator jumped between all these structures, which is the likely cause of any warning on its trajectory's energy.", "known_errors": ["Against 15 barriers of small molecules on Ru, Rh, Ir and NiAl, derived from measurements (three are those of functionals that match molecular beams, one of them RPBE), the mean absolute error was 0.41 eV (46% of the mean size) in rev-vdW-DF2, 0.50 (55%) in r²SCAN+rVV10, 0.35 (39%) in optB88-vdW and 0.16 (18%) in RPBE. On average rev-vdW-DF2 put the 7 from the gas 0.56 eV (77%) too low, the 5 splittings on the surface 0.29 eV (31%) too low and the 3 recombinations 0.28 eV (22%) too high. In rev-vdW-DF2, 29 differences between them of over 0.2 eV (0.87 on average) were 58% off, and 86% had the right sign. So rev-vdW-DF2 missed our pass mark (0.2 eV and 25%, with differences under 50% off and 85% right in sign). RPBE met it. Trends between faces are barely tested. No measured case had a halogen, a precursor or a large ligand, or was on Mo or a silicide.", "A random 162 steps were searched again on PET-MAD alone, about three times as hard and from another seed. In rev-vdW-DF2 its top was over 0.1 eV lower (about 14% of a typical barrier) in 24, and that much higher in 11. Only 10 of the lower ones were converged saddles that lead to the products, and those were at most 0.5 eV lower.", "As a test of the program alone, VASP made r²SCAN+rVV10 single points on the same structures for 1099 steps of smaller fragments without spin. Its barriers differed from our DFT code's by a mean 0.004 eV (0.6% of their mean size), and by at most 0.03."], "outcome": "The top is a saddle that was converged on DFT's forces, with a negative curvature along its mode. DFT relaxations from its two sides gave the structures before and after it. Those could stop at 0.05 eV/Å, so either may be a shelf and no true minimum.", "top_above_the_reactants_eV": {"rev-vdW-DF2": 0.28, "r²SCAN+rVV10": 0.34, "optB88-vdW": 0.3, "RPBE": 0.32, "range": "0.06 eV, 19% of their mean size (0.06 eV without RPBE)"}, "top_above_the_free_molecule_eV": {"rev-vdW-DF2": -1.07, "r²SCAN+rVV10": -1.17, "optB88-vdW": -1.0, "RPBE": -0.37, "range": "0.80 eV, 89% of their mean size (0.17 eV without RPBE)", "signs": "agree"}, "reaction_energy_eV": {"rev-vdW-DF2": 0.29, "r²SCAN+rVV10": 0.38, "optB88-vdW": 0.25, "RPBE": 0.38, "range": "0.13 eV, 40% of their mean size (0.13 eV without RPBE)", "signs": "agree"}, "rates": {"about": "By transition-state theory, at kT/h over the highest in free energy of the top and the two sides, with no tunnelling, diffusion or count of equivalent paths. Where two fragments meet, a constant is per site, and is to be multiplied by both coverages. The adsorbate's atoms vibrate harmonically on a rigid slab, with imaginary modes and those under 50 cm⁻¹ raised to that, which understates the entropy of what is loosely bound.", "°C": [200, 300, 400], "forward": {"rev-vdW-DF2_zero_point_change_to_the_top_eV": -0.09, "rev-vdW-DF2_prefactor_over_the_top_at_300_°C_per_s": "1.2e+13", "log10_rate_constant_per_s": {"rev-vdW-DF2": [11.0, 11.4, 11.7], "r²SCAN+rVV10": [9.9, 10.7, 11.2], "optB88-vdW": [10.8, 11.3, 11.6], "RPBE": [10.0, 10.7, 11.2], "range": [1.1, 0.7, 0.5], "range_without_RPBE": [1.1, 0.7, 0.5]}}, "backward": {"rev-vdW-DF2_zero_point_change_to_the_top_eV": -0.03, "rev-vdW-DF2_prefactor_over_the_top_at_300_°C_per_s": "5.4e+12", "log10_rate_constant_per_s": {"rev-vdW-DF2": [13.0, 13.0, 13.0], "r²SCAN+rVV10": [13.0, 13.1, 13.1], "optB88-vdW": [12.4, 12.5, 12.5], "RPBE": [13.0, 13.1, 13.1], "range": [0.6, 0.6, 0.6], "range_without_RPBE": [0.6, 0.6, 0.6]}}, "from_the_gas": {"about": "Of an ideal gas that is trapped at every collision, and then either leaves or takes this step, on 15 sites a nm².", "collisions_per_site_and_s_at_10_Pa": [9800.0, 8900.0, 8200.0], "log10_chance_per_collision": {"rev-vdW-DF2": [0.0, 0.0, 0.0], "r²SCAN+rVV10": [0.0, 0.0, 0.0], "optB88-vdW": [0.0, 0.0, 0.0], "RPBE": [-0.4, -0.7, -1.0], "range": [0.4, 0.7, 1.0], "range_without_RPBE": [0.0, 0.0, 0.0]}}}, "in_rev-vdW-DF2": {"apart": {"SiH2F2*": "Si to 2 Hf; H to 1 Hf (×2)", "SiHF2*": "Si to 2 Hf; F to 1 Hf", "H*": "H to 2 Hf"}, "along_the_path": {"before": {"eV_against_the_top_on_the_structures_mesh": -0.29, "parting_Si2–H3_Å": 1.62, "bonded": "Si to 2 Hf; H to 1 Hf (×2)"}, "top": {"eV_against_the_top_on_the_structures_mesh": 0.0, "parting_Si2–H3_Å": 2.02, "bonded": "Si to 2 Hf; H to 2 Hf; H to 1 Hf"}, "after": {"eV_against_the_top_on_the_structures_mesh": -0.02, "parting_Si2–H3_Å": 2.39, "bonded": "Si to 2 Hf; H to 2 Hf; H to 1 Hf"}}, "at_the_top": {"bonds_to_the_slab_Å": {"Si2–Hf(s)": [2.72, 2.78], "H3–Hf(s)": [1.95, 2.27], "H4–Hf(s)": [2.02]}, "own_bonds_Å": {"F1–Si2": 1.61, "Si2–H4": 1.63, "Si2–F5": 1.62}, "bader_charge_e": -0.94, "bader_charges_e": {"F1": -0.86, "Si2": 1.9, "H3": -0.47, "H4": -0.65, "F5": -0.86}, "work_function_eV": {"clean": 4.4, "with_it": 5.03}, "d_band_centre_of_the_bonded_atoms_when_clean_eV": 1.4, "largest_move_of_a_slab_atom_Å": 0.18, "wavenumbers_cm-1": "384i 63 105 110 159 180 300 348 649 667 788 828 1300 1392 1459", "structure_Å": "F1 0.00 0.00 2.74; Si2 -1.10 -0.25 1.59; H3 -1.62 1.49 0.71; H4 -1.18 -1.88 1.63; F5 -2.48 0.01 2.41; Hf(s) -0.49 0.94 -0.77; Hf(s) -1.06 -2.24 -0.35; Hf(s) -3.39 2.37 -0.41"}}, "notes": ["In r²SCAN+rVV10, RPBE the top lies below the reactants or the products, so the barrier is only the rise to the higher of those."], "run_times": ["a search for a fragment's poses with the learned potential PET-MAD (53 atoms): 292 s on 16 vCPUs (AMD EPYC).", "a search for a step's saddles with the learned potential PET-MAD (53 atoms): 398 s on 16 vCPUs (AMD EPYC).", "rev-vdW-DF2 search for a saddle and its ends in our DFT code, with the learned potential PET-MAD choosing the steps, 2 runs (53 atoms): 184 to 521 s each on 16 vCPUs (AMD EPYC, Intel Xeon).", "rev-vdW-DF2 relaxation of a slab in our DFT code (48 atoms): 69 s on 16 vCPUs (Intel Xeon).", "rev-vdW-DF2 single point on a slab in our DFT code, with a search for lower electronic states, 3 runs (48 to 53 atoms): 25 to 248 s each on 16 vCPUs (AMD EPYC, Intel Xeon).", "r²SCAN+rVV10 single point on a slab in our DFT code, with a search for lower electronic states, 2 runs (48 to 53 atoms): 90 to 145 s each on 16 vCPUs (AMD EPYC, Intel Xeon).", "optB88-vdW single point on a slab in our DFT code, with a search for lower electronic states, 2 runs (48 to 53 atoms): 40 to 50 s each on 16 vCPUs (AMD EPYC).", "RPBE single point on a slab in our DFT code, with a search for lower electronic states, 2 runs (48 to 53 atoms): 24 to 71 s each on 16 vCPUs (AMD EPYC, Intel Xeon).", "searches for saddles and their ends with a learned potential, and not DFT (53 atoms): 26 s on one shared H100.", "rev-vdW-DF2 force constants of an adsorbate by finite differences in our DFT code (53 atoms): 323 s on 16 vCPUs (AMD EPYC)."]}